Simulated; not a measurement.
{"formula": "Na2Cd3Cl8", "space_group": "C2/m", "property": "refractive index and optical absorption", "method": {"name": "r²SCAN+rVV10 by independent particles, moved to HSE06's gap, without excitons, local fields, phonons or spin–orbit coupling", "program": "dft", "known_error": "In our tests on 54 crystals with direct gaps over 1.2 eV, it missed the refractive index measured below the gap by 3% on average, while Abbe numbers were about a quarter too high, and absorption near the edge was often only half the measured."}, "notes": ["The onsets rest on HSE06's gap, which is too narrow in such halides, and leave out excitons, which lower a real edge and so take back part of that error. In our tests on five, that gap lay from 1.5 eV under the measured edge of absorption to 0.3 above it.", "The remaining notes are on the crystal's structure and ground state.", "The gap of a halide in r²SCAN+rVV10 is typically 25 to 35% too narrow, by our tests."], "structure": {"cell": {"a": 13.841, "b": 7.641, "c": 6.558, "beta": 108.04}, "sites": [["Na", "4i", 0.2657, 0, 0.8472], ["Cd", "2a", 0, 0, 0], ["Cd", "4h", 0, 0.2612, 0.5], ["Cl", "4i", 0.1111, 0, 0.4117], ["Cl", "4i", 0.384, 0, 0.5758], ["Cl", "8j", 0.1149, 0.2352, 0.902]], "relaxed_in": "r²SCAN+rVV10", "starting_structure": "a calculated one from the Alexandria database"}, "values": {"refractive_index_at_long_wavelengths": 1.74, "electronic_permittivity": 3.01, "refractive_index_at_589_nm": 1.76, "birefringence_at_long_wavelengths": 0.008, "birefringence_at_589_nm": 0.008, "abbe_number": 39, "onset_of_direct_absorption_at_1_per_μm_eV": 5.36, "onset_above_band_gap_eV": 0.29, "onset_of_direct_absorption_at_10_per_μm_eV": 6.0, "direct_absorption_at_589_nm_per_μm": 0, "efficiency_of_an_ideal_solar_cell_0.5_μm_thick_by_direct_absorption_percent": 0.0}, "ground_state": {"method": "r²SCAN+rVV10", "program": "dft", "energy_above_hull_meV_per_atom": 16, "magnetic_order": "none"}, "notes_on_the_results": {"notes": ["Every transition is moved up by 0.79 eV, which makes the least direct gap 5.08 eV, as in HSE06. That is also its band gap, to within 0.02 eV.", "The transition across r²SCAN+rVV10's least direct gap, at Γ, is forbidden or nearly so: its Kane energy 2|p|²/m is under 0.01 eV. The first transition at that point whose mean Kane energy is 1 eV or more lies 0.26 eV higher.", "Some polarisation reaches 1 per μm at 5.33 eV, and at 5.53 eV all of them do, a spread of 0.20 eV. The first polarisation lies at 43° from c and the last at 30° from a, 85° apart.", "Up to 12 eV, the mean ε₂, smoothed by 0.1 eV, has peaks of 5.5 at 8.8 eV and 4.3 at 11.4 eV."]}, "run_times": {"this_property": ["HSE06 single point with band energies (13 atoms, 24 k-points, bands at 5 k-points): 14 s on 16 vCPUs (Intel Xeon).", "r²SCAN+rVV10 single point with independent-particle optics (13 atoms, 60 k-points, 128 bands, k·p interpolation between the k-points): 44 s on 4 vCPUs (AMD EPYC).", "r²SCAN+rVV10 single point with independent-particle optics (13 atoms, 60 k-points, 1 k-point for the optics, 31 empty bands): 22 s on 4 vCPUs (AMD EPYC).", "Together these used 8.1 vCPU-minutes."]}}